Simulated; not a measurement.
{"material": "A free film of wurtzite (P6₃mc) GaN with (0001) faces, 6 layers of cations thick, in a 2×2 cell, at its crystal's own lattice, with 3 × (Cl⁻ added on the polarisation's positive face and H⁺ added on its negative one) in the cell", "series": ["A free film of a compound in the phase wurtzite (P6₃mc) with (0001) faces, 6 layers of cations thick, in a 2×2 cell, at its crystal's own lattice, with 3 × (Cl⁻ added on the polarisation's positive face and H⁺ added on its negative one) in the cell. What changes is the compound.", "A free film of wurtzite (P6₃mc) GaN with (0001) faces, 6 layers of cations thick, in a 2×2 cell, at its crystal's own lattice. What changes is what cancels the polarisation's bound charge.", "A free film of wurtzite (P6₃mc) GaN with (0001) faces, 6 layers of cations thick, in a 2×2 cell, at its crystal's own lattice, with n × (Cl⁻ added on the polarisation's positive face and H⁺ added on its negative one) in the cell. What changes is the number n."], "method": "Plane-wave PAW DFT in VASP 6.6.1, with static nuclei and a 600 eV cutoff, on a neutral periodic film of Ga24N24Cl3H3 with 14 Å of vacuum and a dipole correction. It was cut from the crystal's r²SCAN+rVV10 structure (indexed on a cell of 3.185, 3.185 and 5.188 Å at 90.0°, 90.0° and 120.0°), with a face of 6.369 × 6.369 Å at 60.0°. Energies are on a 3×3 k-mesh. Levels are on a 3×3 one with Γ, which can miss a band's edge, and so are HSE06's energies, as differences from r²SCAN+rVV10's. One-shot HSE06 is HSE06's energy and levels on r²SCAN+rVV10's orbitals, without self-consistency. There is no vibrational energy, substrate or electrode. The learned potential PET-MAD, with an electrostatic term of ours, relaxed 858 arrangements of a face on 1 cut of the crystal, with the inside held, and then 24 whole films. It also relaxed 1 start made from the forms that like films take at another thickness or strain, in a smaller cell or in a like compound. With steps from PET-MAD, r²SCAN+rVV10 relaxed 2 structures, and this is the lowest that keeps the phase. The others ended +0.00 eV from it. No larger cell was searched, and no other phase unless this film or a like one fell into it. Its cations were cut only as they can be in the face's smallest cell. Every atom was free, with no symmetry. The other functionals' values are single points on that structure and on its crystal's. By our own marks, a film keeps its phase if at most a twentieth of its middle layers' bonds break, as few are new, and as vectors they lie within 0.28 Å of the crystal's on average. A bond that moves by over 1.2 Å counts as broken.", "known_errors": ["We have no measured energy for this sort of ending.", "The crystals' ionisation energies in HSE06, one-shot or self-consistent, against 9 from photoemission on oxides and GaN: 7% off on average (our mark is 10%), and 3 are too large in size; the changes between them are 71% off (mark 50%), and 24 of 27 go the right way. This missed our marks.", "A search with twice the effort, from another seed, found a lower form, by over 0.02 J/m², in 3 of 34 films with an ending or moved ions that keep their phase. The largest gain was 0.09 J/m², or 8% of their mean surface energy.", "The records give the forms so found, but a film with no such start may have missed as much.", "With hydrogen on the faces, the levels depend on which of several nearly tied arrangements is lowest. In 33 of our first 94 watered films with several forms, those within 0.1 eV of each other differed by over 0.5 eV in the vacuum's step, and by up to 1.9 eV, or 30% of an ionisation energy.", "In PBEsol, Quantum ESPRESSO's energies for each area differ from VASP's by 1.1% on average, in 82 of our bare films.", "On average over the 22 of our bare GaN films that had both, one-shot HSE06 differs from self-consistent HSE06 by 0.2% in the energy for each area, +0.15 eV (+2.4%) in the ionisation energy and -0.00 eV (-0.1%) in the gap."], "thickness_at_the_crystal's_density_nm": 1.56, "r²SCAN+rVV10_phase": "Of the 48 bonds that its middle has as cut, it has broken 0, and it has made 0 new. As vectors they lie 0.02 Å from the crystal's. The coordination there is 4.0. So it keeps its phase.", "energies": {"about": "The film's energy over that of its crystal and the gases, for the area of its two faces, so it's their mean. The cell takes up 3 HCl, as free molecules at 0 K.", "surface_energy_J_per_m2": {"r²SCAN+rVV10": 0.012, "r²SCAN": -0.079, "PBEsol": -0.065, "LDA": -0.122, "one-shot HSE06": -0.056}, "the_compound's_usual_phase": "wurtzite (P6₃mc)", "the_film's_energy_over_that_phase's_crystal_and_the_gases_meV_per_cation": {"r²SCAN+rVV10": 2.1, "r²SCAN": -14.4, "PBEsol": -11.9, "LDA": -22.3, "one-shot HSE06": -10.2}, "energy_of_the_change_from_the_bare_film_eV": {"for": "each pair of charges", "r²SCAN+rVV10": -5.109, "r²SCAN": -4.934, "PBEsol": -4.604, "LDA": -4.89, "methods_agree_on_the_sign": "yes"}}, "r²SCAN+rVV10_stress": {"about": "The film's stress beyond its crystal's, as the mean of its two faces. It's positive where a face would shrink, and x is along the cell's first axis.", "surface_stress_N_per_m": {"xx": 0.21, "yy": 0.51, "xy": -0.26}}, "r²SCAN+rVV10_polarisation": {"the_crystal's_bound_charge_by_formal_charges": "2.96 e on each face of the cell (135 μC/cm²), positive on the top", "opposite_charge_of_the_moved_ions_e": 3, "cations'_mean_shift_against_the_anions_along_x_y_and_the_normal_A": {"in_the_crystal": [0.0, 0.0, 0.64], "in_the_film's_middle": [0.0, 0.0, 0.647]}, "about_that_shift": "The film's is the crystal's, plus the mean change in each middle cation's offset from the centre of the 5 anions that are its nearest in the unstrained crystal.", "that_shift_in_the_middle_along_the_crystal's_as_percent_of_it": 101}, "levels_eV": {"the_top's_vacuum_over_the_bottom's": {"r²SCAN+rVV10": 3.7, "r²SCAN": 3.74, "PBEsol": 3.58, "LDA": 3.57}, "about_the_edges": "Against the vacuum beside each face. The film's own edges are its last filled and first empty levels, wherever in the film they lie. The crystal's edges are those of the bulk, placed by the mean potential at the middle layers' cations, so they leave out surface states and confinement.", "the_film's_own_edges": {"r²SCAN+rVV10": {"top": {"ionisation_energy": 7.94, "electron_affinity": 5.55}, "bottom": {"ionisation_energy": 4.24, "electron_affinity": 1.85}, "gap": 2.39}, "one-shot HSE06": {"top": {"ionisation_energy": 8.5, "electron_affinity": 5.27}, "bottom": {"ionisation_energy": 4.8, "electron_affinity": 1.57}, "gap": 3.24}}, "the_crystal's_edges": {"r²SCAN+rVV10": {"top": {"ionisation_energy": 7.97, "electron_affinity": 5.69}, "bottom": {"ionisation_energy": 4.27, "electron_affinity": 1.99}, "gap": 2.28}, "one-shot HSE06": {"top": {"ionisation_energy": 8.52, "electron_affinity": 5.36}, "bottom": {"ionisation_energy": 4.82, "electron_affinity": 1.66}, "gap": 3.16}}}, "r²SCAN+rVV10_structure": {"about": "Coordinations are Hoppe's effective ones, with their weighted bond lengths. An anion's charge is Bader's, with its hydrogens'. A face's anions are those down to 1.2 Å under its outer layer of cations.", "space_group_within_0.05_A": "P1", "its_cut_leaves_two_like_faces": false, "the_crystal": {"coordination": 4.0, "bond_A": 1.949, "bader_charge_e": 1.62, "anions": ["8 N on 4 cations at 1.95 Å, -1.62 e"]}, "layers_of_cations_from_the_top": {"coordination": [3.9, 4.0, 4.0, 4.0, 4.0, 4.0], "bond_A": [2.041, 1.95, 1.948, 1.948, 1.949, 1.937], "bader_charge_e": [1.63, 1.62, 1.62, 1.62, 1.62, 1.63]}, "spacings_between_them_A": [2.613, 2.594, 2.593, 2.592, 2.598], "their_changes_from_the_crystal's_percent": [0.7, 0.0, -0.1, -0.1, 0.1], "each_face's_anions_and_any_foreign_ones_inside": {"top": ["2 Cl on 1 cation at 2.20 Å, -0.60 e", "1 Cl on 2 cations at 2.41 Å, -0.56 e", "4 N on 4 cations at 1.96 Å, -1.59 e"], "bottom": ["1 N on 3 cations at 1.88 Å, -1.60 e", "3 NH on 3 cations at 1.96 Å, -1.10 e"]}, "cell_A": [[6.369, 0.0, 0.0], [3.185, 5.516, 0.0], [0.0, 0.0, 30.7]], "fractional_positions": {"Cl": "0.2663 0.7700 0.7724; 0.9180 0.4212 0.7684; 0.5687 0.0719 0.7644", "Ga": "0.3248 0.8269 0.7042; 0.8173 0.8451 0.7034; 0.3429 0.3195 0.7034; 0.8403 0.3424 0.7022; 0.1618 0.6639 0.6190; 0.1689 0.1638 0.6182; 0.6617 0.6712 0.6182; 0.6692 0.1713 0.6173; 0.3313 0.8330 0.5338; 0.3328 0.3338 0.5337; 0.8321 0.8345 0.5337; 0.8336 0.3353 0.5335; 0.6656 0.6678 0.4493; 0.6658 0.1678 0.4493; 0.1666 0.1672 0.4492; 0.1660 0.6668 0.4492; 0.8337 0.3324 0.3650; 0.8336 0.8351 0.3649; 0.3309 0.8349 0.3649; 0.3329 0.3340 0.3644; 0.6662 0.6673 0.2813; 0.1732 0.1744 0.2799; 0.6523 0.1744 0.2799; 0.1732 0.6534 0.2798", "N": "0.1556 0.6578 0.6833; 0.6555 0.6760 0.6816; 0.1738 0.1576 0.6816; 0.6746 0.1767 0.6802; 0.3288 0.8309 0.5973; 0.3340 0.3324 0.5972; 0.8304 0.8361 0.5971; 0.8356 0.3377 0.5968; 0.6664 0.1682 0.5127; 0.6647 0.6686 0.5126; 0.1669 0.1665 0.5126; 0.1651 0.6667 0.5125; 0.8328 0.3344 0.4283; 0.8324 0.8343 0.4282; 0.3326 0.8338 0.4282; 0.3329 0.3338 0.4280; 0.6661 0.6674 0.3438; 0.1655 0.1668 0.3436; 0.6675 0.1668 0.3436; 0.1655 0.6686 0.3436; 0.3323 0.8343 0.2609; 0.8331 0.8343 0.2609; 0.8331 0.3335 0.2608; 0.3329 0.3340 0.2588", "H": "0.3359 0.8326 0.2276; 0.8313 0.8326 0.2276; 0.8314 0.3371 0.2276"}}, "run_times": ["a crystal's r²SCAN+rVV10 relaxation in VASP, with steps from PET-MAD (4 atoms): 391 s on 8 vCPUs (AMD EPYC).", "a search of the faces with the learned potential PET-MAD, 5 runs (12 to 54 atoms): 56 to 204 s each on 16 vCPUs (Intel Xeon).", "a film's r²SCAN+rVV10 relaxation in VASP, with steps from PET-MAD, 2 runs (54 atoms): 751 to 1,202 s each on 32 vCPUs (AMD EPYC).", "relaxations with the learned potential PET-MAD, 3 runs (12 to 54 atoms): 23 to 34 s each on 8 vCPUs (AMD EPYC, Intel Xeon).", "a film's single points in VASP, in r²SCAN+rVV10, r²SCAN, PBEsol and the LDA, with Bader's charges by critic2 (54 atoms): 1,112 s on 32 vCPUs (AMD EPYC).", "a film's one-shot HSE06 single point in VASP, after one in r²SCAN+rVV10 (54 atoms): 1,201 s on 16 vCPUs (AMD EPYC).", "a crystal's single points in VASP, in r²SCAN+rVV10, r²SCAN, PBEsol and the LDA, with Bader's charges by critic2 (16 atoms): 402 s on 16 vCPUs (AMD EPYC).", "a crystal's one-shot HSE06 single point in VASP, after one in r²SCAN+rVV10 (16 atoms): 633 s on 16 vCPUs (AMD EPYC).", "a crystal's single points in VASP, in r²SCAN+rVV10, r²SCAN, PBEsol and the LDA, with Bader's charges by critic2, 2 runs (4 atoms): 160 to 286 s each on 8 vCPUs (AMD EPYC).", "a crystal's one-shot HSE06 single point in VASP, after one in r²SCAN+rVV10 (4 atoms): 320 s on 8 vCPUs (AMD EPYC).", "a film's r²SCAN+rVV10 relaxation in VASP, with steps from PET-MAD, 3 runs (12 atoms): 466 to 2,249 s each on 8 vCPUs (AMD EPYC, Intel Xeon).", "a film's single points in VASP, in r²SCAN+rVV10, r²SCAN, PBEsol and the LDA, with Bader's charges by critic2 (12 atoms): 1,601 s on 8 vCPUs (AMD EPYC).", "a film's r²SCAN+rVV10 single point in VASP, as a triplet (12 atoms): 935 s on 8 vCPUs (AMD EPYC).", "a molecule's r²SCAN+rVV10 relaxation in VASP, and its single points in the other functionals (2 atoms): 239 s on 16 vCPUs (AMD EPYC)."]}